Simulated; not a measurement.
{"formula": "AgHfSi2O7", "space_group": "C2", "property": "effective masses", "method": {"name": "r²SCAN without spin–orbit coupling or phonons, as the bare bands' conductivity masses, averaged over each edge's carriers at 300 K", "program": "The DFT code and BoltzTraP2 26.3.1"}, "notes": ["A carrier's mass is the harmonic mean over directions.", "The distance to the next band is the least at one k-point, among the states within 0.1 eV of the edge.", "The moments are held in their order, which a real crystal may have lost at 300 K. Another order, even of nearly the same energy, can halve or double a heavy mass.", "The remaining notes are on the crystal's structure and ground state.", "r²SCAN can choose the wrong magnetic order, or give one to a crystal that really has none."], "caution": "Some of these results are doubtful; see the notes after them.", "structure": {"cell": {"a": 6.818, "b": 8.541, "c": 4.752, "beta": 103.63}, "sites": [["Ag", "2a", 0, 0, 0], ["Hf", "2a", 0, 0.617, 0], ["Si", "4c", 0.204, 0.2898, 0.414], ["O", "2b", 0, 0.229, 0.5], ["O", "4c", 0.1215, 0.8006, 0.2857], ["O", "4c", 0.1699, 0.4562, 0.2519], ["O", "4c", 0.2444, 0.6532, 0.8011]], "relaxed_in": "r²SCAN", "starting_structure": "a calculated one from the Open Quantum Materials Database"}, "values": {"electron_mass_mₑ": 8.6, "electron_masses_by_direction_mₑ": {"at 20° from the normal to the bc plane": 3.8, "at 20° from c": 15, "along b": 49}, "electron_density_of_states_mass_mₑ": 7.8, "effective_density_of_conduction_states_at_300_K_per_cm3": 5.4e+20, "distance_to_the_next_conduction_band_of_its_spin_eV": 4.13, "hole_mass_mₑ": 5.4, "hole_masses_by_direction_mₑ": {"along [101]": 4.0, "along b": 4.1, "at 20° from [10−1]": 16}, "hole_density_of_states_mass_mₑ": 7.4, "effective_density_of_valence_states_at_300_K_per_cm3": 5.1e+20, "distance_to_the_next_valence_band_of_its_spin_eV": 0.18}, "ground_state": {"method": "r²SCAN", "program": "dft", "energy_above_hull_meV_per_atom": 63, "magnetic_order": "antiferromagnetic"}, "notes_on_the_results": {"notes": ["The gap of these bands, 0.78 eV, is well under HSE06's, 2.10, so their edges may be other states than the real ones, or have other shapes.", "The magnetic cell is twice as large as the crystal's primitive cell. That folds the bands, so the next band can be the same one, brought from another wavevector.", "The remaining notes are on the crystal's structure and ground state.", "Without a U, the gap in r²SCAN of a compound with moments on an open d shell can be several times too narrow."], "on_the_method": {"known_error": "We have no test on magnets or on bands as narrow as its electrons' and holes', whose masses depend strongly on the functional, and whose real carriers often hop as small polarons."}}, "run_times": {"this_property": ["r²SCAN single point with band energies, 6 runs (22 atoms, 144 k-points, spin-polarised): from 21 s (bands at 1 k-point) to 2.2 min (bands at 320 k-points) on 16 vCPUs (AMD EPYC), summing to 7.2 min.", "BoltzTraP2, band interpolation and Boltzmann transport (22 atoms, 10 bands, 388 irreducible k-points): 7 s on 4 vCPUs (Intel Xeon).", "Together these used 1.9 vCPU-hours."]}}